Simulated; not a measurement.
{"formula": "MgCoBO4", "space_group": "Pnma", "property": "point defect", "of": {"defect": "Pr on Mg's site"}, "method": {"name": "DD-RSH-CAM supercell at one k-point, with the atoms held where r²SCAN left them after a search in PBEsol, and corrected for its size, with the 4f electrons of Pr held in the core, as many as Pr³⁺ has", "program": "VASP 6.6.1, with our DFT code for the band gap and the permittivities, and pydefect 0.10.1 for the correction", "known_error": "This sort of defect wasn't checked systematically, but donors' levels deeper than 0.1 eV were 0.4 eV from measured ones on average, and anion vacancies' 0.2 eV; any level at which the 4f shell of Pr gains or loses an electron is missing, and so is any charge that needs one."}, "notes": ["Charges from +1 to −1 were calculated, in a supercell of 112 atoms whose images lie 10.3 Å apart. There, at one mean-value k-point, away from Γ, VASP relaxed ten defect structures with PBEsol, and then, with r²SCAN, the best at each charge that the defect held. A relaxation stops, often at its first step in the second functional, once it is predicted to gain under 4 meV more in the first or 8 meV in the second, and that gain is counted. One that runs out of steps may have up to 50 meV left. The size correction (after Kumagai and Oba) uses a static permittivity of 6.6 to 9.0 by axis.", "VASP then ran DD-RSH-CAM on three of the defect's structures and on the perfect cell, with the atoms held. Those are the states that were stable in r²SCAN or might become so, and the hybrid hasn't tested any other charge. The valence-band top is the perfect cell's highest level, moved by r²SCAN's step from its k-point to the true top, and the gap of 7.2 eV is DD-RSH-CAM's by our DFT code. DD-RSH-CAM's share of exact exchange falls from 100% at short range to 23% at long range, which is the inverse of the crystal's electronic permittivity, and is half way between at 0.3 Å. Where a band edge is made of d levels whose shell isn't full, DD-RSH-CAM's gap can be far too wide: by 1 to 3 eV in the monoxides from MnO to NiO (Liu et al., 2020, J. Phys.: Condens. Matter 32, 015502). In our tests it is 0.7 eV too wide in TiO₂, whose shell is empty, and in LiCoO₂, whose cobalt has no moment, it is 6.5 eV where HSE06 gives 4.2.", "The host's Co may turn high-spin beside a defect, which wasn't sought, so lower states may have been missed.", "The remaining notes are on the crystal's structure and ground state.", "The gap in r²SCAN is typically 20 to 30% too narrow, by our tests."], "caution": "Some of these results are doubtful; see the notes after them.", "values": {"stable_charges": null, "transition_levels": null}, "structure": {"cell": {"a": 9.837, "b": 5.682, "c": 4.319}, "sites": [["Mg", "4c", 0.2264, 0.25, 0.4898], ["Co", "4a", 0, 0, 0], ["B", "4c", 0.414, 0.25, 0.9151], ["O", "4c", 0.0532, 0.25, 0.7426], ["O", "4c", 0.4173, 0.25, 0.2526], ["O", "8d", 0.1501, 0.5398, 0.2782]], "relaxed_in": "r²SCAN", "starting_structure": "a guess, made by putting other elements into another crystal's structure, and relaxing or resizing it with learned potentials"}, "ground_state": {"method": "r²SCAN", "program": "our DFT code", "energy_above_hull_meV_per_atom": 0, "magnetic_order": "none"}, "notes_on_the_results": {"notes": ["Its levels in DD-RSH-CAM aren't settled, since not every run finished soundly.", "Counting from the valence-band top, the study from r²SCAN's energies, in HSE06's gap of 4.4 eV, has (+1/0) at 3.27 eV. That puts (+1/0) 1.13 eV below HSE06's conduction-band bottom.", "These further numbers aren't settled. By DD-RSH-CAM's own states, at +1 and −1, (+1/−1) lies 0.53 eV below the conduction-band bottom. The energy of so spread an electron depends on the cell. At its one k-point, the perfect crystal's lowest empty level lies 0.00 eV above the conduction-band bottom, and the electron gains up to 0.41 eV by exchange with itself."]}, "run_times": {"this_property": ["Our DFT code, r²SCAN DFPT permittivity and Born charges with their ground state (28 atoms, 60 k-points, further k-points of its own for the field's response): 30 s on 16 vCPUs (Intel Xeon).", "Our DFT code, RPA@r²SCAN dielectric matrix at one q-point with its ground state (28 atoms, 4 k-points, 1,007 empty bands, 150 eV screening cutoff): 44 s on 16 vCPUs (Intel Xeon).", "Our DFT code, DD-RSH-CAM single point (28 atoms, 48 k-points): 2.1 min on 16 vCPUs (Intel Xeon).", "Our DFT code, DD-RSH-CAM's screened stand-in single point with band energies (28 atoms, 48 k-points, bands at 2 k-points): 2.0 min on 16 vCPUs (Intel Xeon).", "Our DFT code, r²SCAN single point (28 atoms, 40 k-points): 10 s on 4 vCPUs (Intel Xeon).", "Our DFT code, HSE06 single point with band energies (28 atoms, 48 k-points, bands at 2 k-points): 2.0 min on 16 vCPUs (Intel Xeon).", "Our DFT code, r²SCAN single point with band energies (28 atoms, 105 k-points, bands at 4 k-points): 15 s on 4 vCPUs (Intel Xeon).", "Our DFT code, r²SCAN DFPT Γ-point phonons, permittivity and Born charges with their ground state (28 atoms, 60 k-points, further k-points of its own for the field's response): 1.7 min on 16 vCPUs (Intel Xeon).", "pydefect, finite-size charge corrections, 12 runs: 2 to 3 s each on 4 vCPUs (AMD EPYC), summing to 30 s.", "Its runs, timed or not, include those on the perfect crystal, and the semilocal search for the defect's structures."]}}